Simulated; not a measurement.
{"fragment": "CH3", "formula": "CH3", "covered_by": "CH3O*, 12 in the cell, or 8.6 a nm²", "face": "Al₃Ta(110)", "about": "Part of a network of reactions for the thermal atomic layer deposition of Al3Ta on itself. The slab was cut from the crystal at rev-vdW-DF2's lattice (a = 3.846, c = 8.550 Å), and is 8.1 Å thick, with its lowest 57% of atoms held and Al outermost. In rev-vdW-DF2 it had the lowest surface energy of 23 endings of 9 low-index faces that aren't polar, each in its smallest cell, at chemical potentials midway between those of the film's equilibria with its two neighbouring solids. In rev-vdW-DF2's tests of this slab with Cl, CO and an adatom, a finer k-mesh than the energies' moved an energy of adsorption by up to 0.01 eV (0.7%), a wider cell (where the site was the same) by 0.01 eV (0.6%), and more held layers by 0.04 eV (2.3%), where the percentages are of those energies' mean size.", "method": "Plane-wave PAW DFT in our DFT code. rev-vdW-DF2 made the structures and vibrations, from starts that learned potentials proposed, and r²SCAN+rVV10, optB88-vdW and RPBE are single points on those structures. optB88-vdW is close kin to rev-vdW-DF2, so their agreement shows little. RPBE has no dispersion, so it binds large fragments too weakly, to the slab and to each other. A star marks what is adsorbed. Energies are electronic, with no zero-point energy unless they say so. PET-MAD ran with D3 dispersion. The slab is Al66Ta18, with its lowest 48 atoms held, in a cell of 1.40 nm² by 25 Å, with a dipole correction. Its k-mesh is 2×2 shifted for structures and 3×3 for energies, which are extrapolated from a Gaussian smearing of 0.2 eV. Each energy had a search for lower electronic states. rev-vdW-DF2's also tested for a magnet, and the other methods have spin only where it found one. In a bond or a structure the slab's atoms are marked (s) and the layer's (l), and z is from the slab's highest atom under the layer alone. Atoms count as bonded within 1.22 times the sum of their covalent radii plus 0.1 Å, and hollows of different stacking aren't told apart. Wavenumbers are with the slab held still, so by the reduced mass the stretch of a bond to one of its atoms is too low, by up to about half where that atom is much the lighter. The layer is held still too, so the stretch of a heavy atom's bond to one of its light atoms can be several times too low. The layer's copies are spectators, and whatever the equation names is added to them. Every structure has that same count, which stay whole on the slab but are arranged anew, and its energy is taken against the layer alone, as its own search arranged it, which needn't be the lowest way. What is added can squeeze the spectators into the rest of a small cell, which can cost more than on a wide face at this coverage. Only a metal atom that is added, bare or in a complex, may bond to spectators, and not if one of its ligands is their like. Any other bond to one counts as another species, and so as another step. Whether such a layer would form, or last at a process's temperature, isn't tested here.", "the_layer_alone_in_rev-vdW-DF2": {"copies_by_their_bonds": {"O to 2 Al": 12}}, "known_errors": ["Against 9 binding energies of H, O and small molecules on Ru, Rh and Ir, derived from measurements, the mean absolute error was 0.33 eV (29% of the mean size) in rev-vdW-DF2, 0.49 (43%) in r²SCAN+rVV10, 0.33 (29%) in optB88-vdW and 0.29 (25%) in RPBE. In rev-vdW-DF2, all of them were too strong. RPBE's error is mostly that of NH₃ and two alkanes, which it binds too weakly or not at all. In rev-vdW-DF2, 7 differences between them of over 0.2 eV (0.61 on average) were 25% off, and 100% had the right sign. So rev-vdW-DF2 missed our pass mark (0.2 eV and 25%, with differences under 50% off and 85% right in sign). Trends between faces are barely tested. No measured case had a halogen, a precursor or a large ligand, or was on Mo or a compound.", "That check is of clean faces. Among spectators only two values were checked, water's binding among O on Ru and CO's barrier to burning among O on Rh (with 0.44 of a layer, against the measured 0.5), and the mean absolute error was 0.18 eV (20% of the mean size) in rev-vdW-DF2, 0.33 (37%) in r²SCAN+rVV10, 0.18 (21%) in optB88-vdW and 0.27 (30%) in RPBE. These are too few for a pass.", "A lower arrangement may exist. A fragment that is no step's reactant has seldom had such a start.", "Of 161 random states and tops on covered faces, a search twice as long from another seed found one lower by over 0.1 eV for 29 (18%), by 1.12 eV at most, and only a higher one for 25. It found one for 1 of the 2 that had none.", "In 14 random cases with no spin in the narrower cells, VASP's r²SCAN+rVV10 gave the saddles' heights over their two ends within 0.008 eV of this program's on average (1.0% of their mean size), and 0.04 eV at worst."], "search": "The learned potential PET-MAD relaxed 68 starts, and then 48 changes to the lowest. Some were set aside, as one of the slab's atoms left its site (9 starts); a spectator broke up (3 starts). Another learned potential relaxed the lowest again. DFT relaxed 5 of the proposed structures.", "reaction": "CH3(g) → CH3*", "its_energy_eV": {"covered": {"rev-vdW-DF2": -1.73, "r²SCAN+rVV10": -1.41, "optB88-vdW": -1.95, "RPBE": -0.96, "range": "0.99 eV, 65% of their mean size (0.54 eV without RPBE)", "signs": "agree"}, "clean": {"rev-vdW-DF2": -2.13, "r²SCAN+rVV10": -1.94, "optB88-vdW": -2.14, "RPBE": -1.8}}, "rise_from_the_clean_face_eV": {"rev-vdW-DF2": 0.4, "r²SCAN+rVV10": 0.53, "optB88-vdW": 0.19, "RPBE": 0.84, "range": "0.65 eV, 133% of their mean size (0.34 eV without RPBE)", "signs": "agree"}, "in_rev-vdW-DF2": {"bonded": "C to 1 Al", "bonded_on_the_clean_face": "C to 1 Al", "bonds_to_the_slab_Å": {"C1–Al(s)": [2.01]}, "own_bonds_Å": {"C1–H2": 1.1, "C1–H3": 1.1, "C1–H4": 1.1}, "bader_charge_e": -0.76, "bader_charges_e": {"C1": -0.64, "H2": -0.04, "H3": -0.02, "H4": -0.06}, "work_function_eV": {"the_layer_alone": 2.62, "with_it": 2.42}, "to_the_nearest_spectators_Å": ["H4–H(l) 2.02", "H3–H(l) 2.08", "H3–H(l) 2.62"], "structure_Å": "C1 0.00 0.00 2.58; H2 -0.67 -0.80 2.93; H3 1.00 -0.44 2.49; H4 0.03 0.75 3.39; Al(s) -0.65 0.73 0.82; H(l) 0.68 2.53 2.70; H(l) 2.68 -1.64 2.75; H(l) 3.50 0.35 2.46"}, "notes_on_the_results": {"doubts": ["CH3*, with the layer, moves an atom of the slab by about 1.38 Å, so it doesn't simply lie on the face as that was cut."]}, "run_times": ["a search for a fragment's layers with the learned potential PET-MAD (194 atoms): 5,577 s on 16 vCPUs (Intel Xeon).", "anneals by molecular dynamics, and relaxations with a learned potential, and not DFT (144 atoms): 123 s on one shared H100.", "relaxations with a learned potential, and not DFT, 2 runs (144 to 148 atoms): 2 to 3 s each on one shared H100.", "rev-vdW-DF2 relaxation of a slab in our DFT code, 10 runs (144 to 148 atoms): 118 to 850 s each on 16 vCPUs (AMD EPYC, Intel Xeon).", "rev-vdW-DF2 single point on a slab in our DFT code, with a search for lower electronic states, 3 runs (144 to 148 atoms): 26 to 669 s each on 16 vCPUs (AMD EPYC, Intel Xeon).", "a search for a fragment's poses with the learned potential PET-MAD (88 atoms): 122 s on 16 vCPUs (Intel Xeon).", "a search for a fragment's poses among spectators with the learned potential PET-MAD (148 atoms): 1,687 s on 16 vCPUs (Intel Xeon).", "r²SCAN+rVV10 single point on a slab in our DFT code, with a search for lower electronic states, 2 runs (144 to 148 atoms): 191 to 254 s each on 16 vCPUs (AMD EPYC).", "optB88-vdW single point on a slab in our DFT code, with a search for lower electronic states, 2 runs (144 to 148 atoms): 56 to 99 s each on 16 vCPUs (AMD EPYC).", "RPBE single point on a slab in our DFT code, with a search for lower electronic states, 2 runs (144 to 148 atoms): 46 to 58 s each on 16 vCPUs (AMD EPYC).", "rev-vdW-DF2 force constants of an adsorbate by finite differences in our DFT code (148 atoms): 1,761 s on 16 vCPUs (Intel Xeon)."]}